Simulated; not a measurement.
{"formula": "AlP0.969N0.031", "space_group": "F-43m", "property": "random alloy", "of": {"alloy": "AlP1-xNx", "x": 0.031}, "method": {"name": "r²SCAN on a special quasirandom cell of 130 atoms, at 0 K and without the entropy of mixing; the gap is HSE06's without spin–orbit coupling, self-consistent on one k-point, plus what a dense mesh adds in the end members, and with degenerate band edges averaged", "program": "The DFT code, and icet 4.0 for the arrangement", "known_error": "In our tests on 14 alloys of tetrahedral semiconductors, the gap (with spin–orbit coupling, where that was calculated) was on average 0.2 eV narrower than the measured one (mostly at low temperature)."}, "notes": ["The gap with spin–orbit coupling is HSE06's, less the 0.02 eV that the coupling takes from the end members' gaps in r²SCAN, in proportion.", "In our tests two codes' mixing energies differed by up to 1.3 meV per atom, which here would be 0.09 eV in the interaction parameter.", "The cell holds only 2 N atoms, so it is a rough stand-in for a random alloy, above all for the bowing.", "The distances are means over each shared site's 4 nearest atoms.", "The formation energy is relative to fcc Al, black P (measured enthalpies usually start from red P or else from white P, which lies higher) and N₂ molecules.", "Our list of phases has no other structure of this formula, so none was compared."], "values": {"band_gap_eV": 2.23, "band_gap_with_spin_orbit_eV": 2.21, "gap_type": "indirect", "valence_top_at": "Γ", "conduction_bottom_at": "X", "bowing_at_this_x_eV": 4.21, "end_members_gaps_in_this_structure_eV": {"AlP": 2.29, "AlN": 4.55}, "mixing_energy_meV_per_atom": 23.4, "interaction_parameter_eV_per_shared_site": 1.569, "formation_energy_eV_per_atom": -0.749, "density_g_per_cm3": 2.37, "volume_Å3_per_atom": 20.14, "volume_above_vegards_law_percent": -0.2, "mean_nearest_neighbour_distances_Å": {"Al–P": 2.37, "Al–N": 2.0}}, "structure": {"cell": {"a": 5.441}, "sites": [["Al", "4a", 0, 0, 0], [{"P": 0.969, "N": 0.031}, "4c", 0.25, 0.25, 0.25]], "relaxed_in": "r²SCAN", "starting_structure": "one between the relaxed AlP and AlN, both begun in the structure of AlP, which is a measured one from the Crystallography Open Database"}, "ground_state": {"method": "r²SCAN", "program": "dft", "energy_above_hull_meV_per_atom": 23}, "notes_on_the_results": {"notes": ["The structure is the supercell's average, in AlP's symmetry, and the atoms lie up to 0.38 Å from its sites. A learned potential took the relaxation's first steps, and DFT finished it."]}, "run_times": {"this_property": ["The learned potential PET-MAD, first guess at the structure, which DFT may not use, 2 runs (2 atoms): 9 to 13 s each on 4 vCPUs.", "r²SCAN single point, 7 runs (2 atoms): from 3 s (6×6×6 k-mesh, spin-polarised) to 10 s (520 k-points) on 4 vCPUs, summing to 39 s.", "r²SCAN relaxation, 3 runs (2 atoms): from 3 s (6×6×6 k-mesh, 4 steps) to 4 s (6×6×6 k-mesh, 5 steps) on 4 vCPUs, summing to 11 s.", "r²SCAN relaxation (130 atoms, 2×2×2 k-mesh, 4 steps): 59 s on 16 vCPUs (AMD EPYC).", "r²SCAN single point with band energies, 9 runs (2 atoms): from 3 s (6×6×6 k-mesh, bands at 27 k-points) to 6 s (65 k-points, bands at 3 k-points) on 4 vCPUs, summing to 36 s.", "r²SCAN single point with band energies (130 atoms, 1 k-point, bands at 4 k-points): 26 s on 16 vCPUs (AMD EPYC).", "The learned potential PET-MAD, relaxations of the shaken end members, with the choice of their supercell (130 atoms): 42 s on 4 vCPUs (Intel Xeon).", "HSE06 single point with band energies, 4 runs (2 atoms, bands at 3 k-points): from 5 s (6×6×6 k-mesh) to 6 s (65 k-points) on 16 vCPUs (AMD EPYC), summing to 22 s.", "icet and the learned potential PET-MAD, search for a special quasirandom structure, and its relaxation to start DFT from (130 atoms): 37 s on 4 vCPUs (Intel Xeon).", "r²SCAN+SOC single point with band energies, 2 runs (2 atoms, 65 k-points, bands at 3 k-points): 5 to 7 s each on 4 vCPUs (AMD EPYC).", "HSE06 single point with unfolded bands (130 atoms, 1 k-point, bands at 2 k-points): 29 min on 16 vCPUs (AMD EPYC).", "Together these used 8.4 vCPU-hours.", "Its runs, timed or not, include those on its pure end members."]}}